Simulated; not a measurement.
{"formula": "Ag4Au3", "space_group": "Immm", "property": "optical response and colour of a metal", "method": {"name": "r²SCAN", "program": "dft", "known_error": "In our tests on 21 metals, its reflectance near 633 nm missed the measured one by 4 percentage points in the median, but by 19 to 28 in copper, TiN and AuAl₂, and in an earlier test by 38 in VN."}, "notes": ["The spectrum is that of independent particles, without local fields or spin–orbit coupling. The free electrons' damping isn't calculated, but taken as 0.1 eV. The transitions between bands are smeared by 0.1 eV, and their lifetimes, which would smooth peaks and dips, are left out.", "A reflectance is a flat surface's at normal incidence, and the colour is that of its mirror reflection in daylight. They and ε are means over polarisations. The film is free-standing and has that mean ε, and the sunlight is AM1.5G. The sphere is far smaller than the wavelength, and a value for a range is a mean over photon energy. The dip is the lowest clear local minimum from 390 to 750 nm, and its place is only rough.", "r²SCAN puts the filled d bands of Ag and Au too high, so any transitions from them begin too low, in a true metal by some tenths of an eV.", "The lowest plasmon is taken as the first energy at which ε₁ rises through zero with an ε₂ under 2, or under 5 if that zero is sharp."], "structure": {"cell": {"a": 2.884, "b": 4.152, "c": 20.298}, "sites": [["Ag", "4i", 0, 0, 0.2856], ["Ag", "4i", 0, 0, 0.4285], ["Au", "2a", 0, 0, 0], ["Au", "4i", 0, 0, 0.1434]], "relaxed_in": "r²SCAN", "starting_structure": "a calculated one from the Alexandria database"}, "values": {"unscreened_plasma_energy_of_free_electrons_eV": 8.05, "least_unscreened_plasma_energy_over_polarisations_eV": 7.63, "polarisation_of_plasmon_and_onset": "none, as they are those of the mean ε", "lowest_plasmon_eV": null, "interband_onset_eV": null, "reflectance_percent": {"450 nm": 40, "550 nm": 90, "633 nm": 93, "650 nm": 94}, "permittivity_at_633_nm": {"ε1": -16, "ε2": 2.3}, "dip_in_reflectance": {"wavelength_nm": 430, "reflectance_percent": 35}, "interband_ε2": {"0.5 eV": 52, "0.75 eV": 29, "1 eV": 12, "1.25 eV": 6.1, "1.5 eV": 3.6, "2 eV": 1.4, "3 eV": 5.3, "5 eV": 4.4}, "plasmonic_quality_−ε1/ε2_at_633_nm": 6.9, "colour_CIELAB": {"L*": 95, "a*": -10, "b*": 35, "C*": 36}, "sunlight_absorbed_by_an_opaque_piece_percent": 15, "daylight_through_a_10_nm_film_percent": 62, "width_of_hyperbolic_range_eV": 0.0, "absorption_of_a_small_sphere_in_water_um2_per_um3": {"400 to 700 nm": 40, "700 to 1350 nm": 0.83}, "mean_interband_ε2_from_800_to_2500_nm": 18}, "ground_state": {"method": "r²SCAN", "program": "dft", "energy_above_hull_meV_per_atom": 0, "magnetic_order": "none"}, "notes_on_the_results": {"notes": ["The free electrons' plasma energy is 8.05 eV (8.4 along a, 7.6 along b and 8.1 along c). The mean ε₁ first rises through zero at 6.19 eV, but with an ε₂ of 3.1 that is too damped to count as a plasmon. With such a loss a zero counts only if its width is under a fifth of its energy, and this one's width is more than that energy. The mean ε has no plasmon up to 21 eV.", "Up to 8 eV, the mean ε₂ of the transitions between bands has a local peak of 6.4 at 3.5 eV. It is already over 1 at 0.3 eV, the lowest energy that is looked at, so no onset is given.", "At 633 nm, depending on the polarisation, it reflects 96% along a, 91% along b and 94% along c, a contrast of 5 points.", "Between 0.5 and 5 eV, a small sphere of it in water absorbs with its most prominent peak at 2.58 eV, where its cross-section for each volume is 125 μm² per μm³ and ε is −4.1 + 1.7i for the polarisation that absorbs most. The sphere's plasmon needs ε₁ near −3.5 and a small ε₂.", "From 2.97 eV to 3.34 eV, ε₁ is negative for one polarisation and positive for another, and that is the widest of several such stretches. But to count as hyperbolic it has to be larger in size than ε₂ in both, and no such range is 0.05 eV wide. Within that stretch it comes nearest at 3.16 eV, where ε is −2.0 + 6.1i along a, −0.83 + 5.8i along b and 0.31 + 6.0i along c."]}, "run_times": {"this_property": ["r²SCAN single point with independent-particle optics (7 atoms, 640 k-points, 37 empty bands): 48 min on 4 vCPUs (AMD EPYC)."]}}